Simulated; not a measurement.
{"material": "amorphous SiO₂/largely crystalline HfO₂ with an oxide layer of 75% Sr and 25% Nb", "family": "dipole layers between amorphous silica and largely crystalline hafnia", "design": {"dopant": "Nb", "codopant": "Sr", "share": 75}, "added_cations_1e14_per_cm2": {"Nb": 1.81, "Sr": 5.44}, "method": "Learned potentials made this structure. NEP89 quenched the two films, and PET-MAD relaxed them, and then, with every mass set to 25 u, melted the middle of the stack at 5000 K, held it at 3200 K for 4.5 ps, cooled it to 1400 K in 9 ps and then to 100 K, and relaxed it. r²SCAN at 500 eV (PAW, Γ point, dipole correction) then relaxed it for up to 12 steps, towards 0.12 eV/Å. Atoms tagged 0 stayed where the potentials put them, and those tagged 2 moved as one body. The undoped stacks' and crystalline oxides' values were calculated beforehand in the DFT code, with the same PAW files. A threshold shift is the vacuum step of a blank, which is the same stack with a layer of HfO₂, less this stack's.", "check_against_measurements": "This method missed its check: for six elements, differences between mean shifts were 0.32 V off, where 0.25 was allowed and predicting no change gives 0.44. That supports a large change's direction, and not its size. The other quantities are unchecked. No measured shift was compared for Nb. Measured with Sr alone, in other stacks: the most negative of five caps of unknown dose (Kirsch et al., Applied Physics Letters, 2008), whose shifts were 0.25 to 0.6 V in size (Sivasubramani et al., VLSI Symposium 2007).", "limits": "There is no silicon channel, gate metal or fixed charge, and the layer was put at the interface by hand. The potentials have no explicit long-range electrostatics. PET-MAD's energies favour large dipoles more than r²SCAN's do, so it probably exaggerates differences between layers. The slab's free faces can set its gap. The melt's height is fixed by an assumed volume for each oxide, which the added thickness mostly repeats.", "note": "This is one small glass. Its step scatters from glass to glass by 0.6 to 1.2 V, depending on the layer, so only the mean of many is a prediction. A state's shares are as the DFT code divides it among the atoms, and another division would give other shares.", "zero_of_the_shifts": "The blank only adds HfO₂ to HfO₂, which should shift nothing, yet its vacuum step lies 0.26 ± 0.05 V from that of the stack with no layer, for an unknown cause. So the zero of these shifts is unsure by about that much, and those from the blank were mostly more negative than the measured ones.", "threshold_shift_of_all_cells_V": {"mean": -0.974, "standard_error": 0.083, "cells": 128, "mean_from_the_stack_with_no_layer": -0.709}, "r2SCAN": {"vacuum_step_hafnia_less_silica_eV": -0.515, "slab_gap_eV": 2.922, "highest_filled_state_shares": {"O": 0.95, "Si": 0.03, "Hf": 0.01, "Sr": 0.01, "Nb": 0.0}, "lowest_empty_state_shares": {"O": 0.34, "Si": 0.01, "Hf": 0.01, "Sr": 0.01, "Nb": 0.62}, "threshold_shift_V": -0.461, "largest_force_left_eV_per_angstrom": 0.085, "dopants": {"Nb": {"effective_coordination_number": 4.41, "oxygen_bond_angstrom": 1.9, "share_of_its_oxygens_on_Si": 0.33, "share_of_its_oxygens_on_Hf": 0.56}, "Sr": {"effective_coordination_number": 5.23, "oxygen_bond_angstrom": 2.507, "share_of_its_oxygens_on_Si": 0.56, "share_of_its_oxygens_on_Hf": 0.48}}, "Si_O_Si_bridges": 42, "oxygens_on_one_Si": 12, "O_O_bonds": 0}, "structure_from_the_learned_potentials": {"cell_angstrom": [10.5, 10.5, 29.0], "elements": "O O O O O O Si O Si Si Si O O O O O Si Si Si O O O O O O Si Si Si O O O Si O O O O Si O O O O Si O O O O Si Si O O Si Si O O Si O O O O O Si Si Si Si O O O Si O O O Si O O Hf O O Hf O Hf O O O Hf O Hf O O O O Hf O Hf Hf Hf Hf O O O O O O Hf O O O Hf O Hf O O O O Hf O O Hf Hf O O O Hf O O Hf O Hf O O O Hf Hf O O O Hf Hf O O O O Hf O O O O O O O O O Sr Nb Nb Sr O Sr O Sr Sr O O Sr", "tags": "1011100110110100010100100110001000010111100100001000111100111110010101012111221222212211122121112112112221111211222212122112211221112212211122211111111111111111111", "positions_angstrom": [[7.973, 2.71, 9.606], [5.072, 6.774, 6.346], [5.819, 5.826, 9.673], [8.064, 4.482, 11.658], [0.728, 9.921, 9.82], [7.881, 7.636, 6.009], [1.552, 8.604, 6.352], [3.596, 7.033, 10.299], [4.172, 5.721, 9.662], [4.148, 9.952, 6.184], [8.209, 0.224, 11.51], [3.92, 4.353, 10.582], [2.979, 3.093, 6.254], [3.639, 0.721, 10.193], [3.766, 5.393, 8.076], [9.77, 1.144, 8.441], [4.413, 2.364, 6.485], [0.144, 7.661, 15.038], [8.202, 1.289, 8.845], [6.007, 2.843, 11.324], [1.189, 4.68, 7.836], [5.832, 3.13, 6.177], [5.134, 8.813, 13.309], [2.469, 7.542, 7.216], [9.342, 5.638, 5.288], [1.036, 6.776, 11.432], [6.44, 8.559, 12.4], [9.357, 4.074, 5.735], [6.7, 7.83, 8.201], [0.802, 9.751, 7.215], [1.102, 6.51, 9.814], [0.252, 5.694, 8.696], [4.373, 0.968, 5.637], [9.897, 6.681, 7.696], [2.63, 5.498, 5.753], [8.125, 6.787, 10.164], [3.447, 0.871, 8.638], [8.324, 1.783, 11.976], [1.252, 8.358, 11.747], [5.446, 4.7, 12.928], [10.001, 6.33, 11.818], [7.42, 2.819, 6.457], [1.883, 1.278, 8.455], [1.937, 5.941, 12.502], [0.444, 3.66, 5.647], [4.423, 2.023, 8.073], [1.805, 4.212, 6.379], [0.62, 0.262, 8.455], [6.101, 8.284, 10.817], [3.784, 10.035, 7.777], [9.432, 7.019, 6.156], [6.34, 7.835, 6.623], [7.152, 10.006, 12.485], [9.762, 4.804, 9.651], [6.648, 7.2, 9.684], [9.697, 7.577, 16.412], [8.34, 2.939, 5.049], [7.462, 1.465, 7.39], [5.71, 6.468, 15.095], [3.635, 2.744, 12.577], [4.701, 3.644, 11.866], [8.967, 5.593, 10.836], [1.212, 4.983, 13.694], [3.541, 6.37, 6.802], [8.438, 3.956, 7.133], [7.768, 0.155, 9.919], [2.795, 9.296, 5.479], [7.586, 2.985, 11.142], [5.598, 9.187, 6.059], [9.532, 9.888, 11.724], [0.24, 7.899, 5.612], [0.606, 9.849, 11.459], [7.676, 2.954, 21.933], [0.647, 3.679, 12.955], [2.289, 6.568, 19.812], [3.343, 10.28, 18.044], [7.675, 9.955, 21.934], [3.837, 1.2, 22.43], [8.862, 2.988, 18.315], [1.172, 6.449, 23.525], [7.719, 1.202, 23.89], [10.204, 6.451, 22.131], [10.203, 2.951, 22.133], [7.426, 3.129, 19.828], [2.466, 4.7, 23.901], [1.172, 2.949, 23.526], [8.738, 9.587, 18.209], [8.629, 6.469, 18.259], [6.454, 1.453, 19.389], [7.719, 4.702, 23.888], [6.426, 2.949, 23.52], [3.376, 10.46, 15.049], [9.089, 4.7, 22.418], [10.248, 2.742, 19.739], [2.852, 2.928, 19.654], [7.514, 9.95, 19.707], [0.026, 1.2, 23.946], [9.106, 4.429, 20.374], [6.014, 9.804, 18.307], [5.28, 1.199, 23.951], [8.881, 1.255, 20.344], [0.973, 0.509, 15.9], [1.172, 9.949, 23.526], [0.025, 4.701, 23.947], [2.426, 6.453, 21.944], [3.321, 4.76, 20.337], [7.341, 6.508, 19.812], [6.399, 4.753, 19.789], [4.99, 1.088, 18.026], [10.202, 9.949, 22.134], [7.12, 8.766, 15.639], [1.207, 1.33, 19.86], [4.95, 9.95, 22.138], [6.426, 6.449, 23.519], [2.466, 1.203, 23.902], [5.279, 8.199, 23.951], [7.599, 7.054, 16.508], [9.089, 1.2, 22.418], [1.036, 8.299, 20.212], [2.424, 2.954, 21.943], [7.677, 6.454, 21.933], [4.823, 8.19, 18.572], [0.801, 6.38, 18.516], [2.467, 8.202, 23.9], [3.838, 8.199, 22.428], [3.564, 8.343, 20.223], [5.28, 9.623, 15.281], [5.279, 4.7, 23.951], [7.718, 8.201, 23.888], [5.693, 0.859, 16.164], [2.132, 10.035, 19.808], [10.139, 8.047, 18.697], [0.025, 8.198, 23.948], [4.95, 2.95, 22.138], [3.998, 2.806, 18.061], [6.426, 9.948, 23.52], [9.09, 8.2, 22.418], [6.205, 6.841, 17.905], [3.733, 1.109, 20.261], [6.286, 8.177, 20.104], [4.95, 6.449, 22.136], [3.837, 4.699, 22.43], [2.424, 9.956, 21.944], [1.195, 3.679, 18.765], [2.145, 4.494, 14.926], [3.52, 6.649, 18.304], [8.02, 5.416, 15.215], [0.223, 6.098, 14.507], [1.68, 8.006, 15.631], [1.048, 9.418, 18.018], [7.272, 7.234, 12.889], [3.457, 6.144, 16.039], [2.187, 9.747, 16.385], [6.736, 5.716, 13.86], [9.057, 10.286, 15.898], [10.077, 8.859, 14.209], [2.121, 1.969, 14.233], [4.281, 8.484, 16.506], [1.86, 2.616, 10.924], [3.61, 9.166, 11.296], [1.457, 0.484, 12.158], [8.825, 8.156, 20.307], [10.243, 4.836, 17.057]]}, "structure_after_r2SCAN": {"cell_angstrom": [10.5, 10.5, 29.0], "elements": "O O O O O O Si O Si Si Si O O O O O Si Si Si O O O O O O Si Si Si O O O Si O O O O Si O O O O Si O O O O Si Si O O Si Si O O Si O O O O O Si Si Si Si O O O Si O O O Si O O Hf O O Hf O Hf O O O Hf O Hf O O O O Hf O Hf Hf Hf Hf O O O O O O Hf O O O Hf O Hf O O O O Hf O O Hf Hf O O O Hf O O Hf O Hf O O O Hf Hf O O O Hf Hf O O O O Hf O O O O O O O O O Sr Nb Nb Sr O Sr O Sr Sr O O Sr", "tags": "1011100110110100010100100110001000010111100100001000111100111110010101012111221222212211122121112112112221111211222212122112211221112212211122211111111111111111111", "positions_angstrom": [[7.998, 2.704, 9.603], [5.072, 6.774, 6.346], [5.787, 5.781, 9.663], [7.98, 4.44, 11.613], [0.718, 9.893, 9.806], [7.881, 7.636, 6.009], [1.552, 8.604, 6.352], [3.56, 6.939, 10.366], [4.142, 5.656, 9.676], [4.148, 9.952, 6.184], [8.169, 0.18, 11.506], [3.852, 4.247, 10.509], [2.979, 3.093, 6.254], [3.64, 0.697, 10.183], [3.766, 5.393, 8.076], [9.77, 1.144, 8.441], [4.413, 2.364, 6.485], [-0.111, 7.23, 14.929], [8.202, 1.289, 8.845], [5.934, 2.737, 11.201], [1.189, 4.68, 7.836], [5.832, 3.13, 6.177], [5.082, 8.689, 13.203], [2.469, 7.542, 7.216], [9.342, 5.638, 5.288], [0.987, 6.687, 11.442], [6.421, 8.458, 12.354], [9.357, 4.074, 5.735], [6.7, 7.83, 8.201], [0.802, 9.751, 7.215], [1.092, 6.489, 9.815], [0.252, 5.694, 8.696], [4.373, 0.968, 5.637], [9.897, 6.681, 7.696], [2.63, 5.498, 5.753], [8.102, 6.724, 10.099], [3.447, 0.871, 8.638], [8.22, 1.738, 11.988], [1.207, 8.27, 11.74], [5.312, 4.548, 12.828], [9.937, 6.275, 11.778], [7.42, 2.819, 6.457], [1.883, 1.278, 8.455], [1.813, 5.765, 12.499], [0.444, 3.66, 5.647], [4.423, 2.023, 8.073], [1.805, 4.212, 6.379], [0.62, 0.262, 8.455], [6.083, 8.253, 10.757], [3.784, 10.035, 7.777], [9.432, 7.019, 6.156], [6.34, 7.835, 6.623], [7.149, 9.898, 12.462], [9.756, 4.772, 9.618], [6.623, 7.152, 9.66], [9.423, 7.121, 16.274], [8.34, 2.939, 5.049], [7.462, 1.465, 7.39], [5.602, 6.329, 14.889], [3.553, 2.583, 12.497], [4.608, 3.488, 11.776], [8.923, 5.533, 10.792], [1.025, 4.694, 13.565], [3.541, 6.37, 6.802], [8.438, 3.956, 7.133], [7.762, 0.143, 9.904], [2.795, 9.296, 5.479], [7.513, 2.929, 11.119], [5.598, 9.187, 6.059], [9.532, 9.914, 11.727], [0.24, 7.899, 5.612], [0.593, 9.767, 11.445], [7.221, 2.414, 21.722], [0.494, 3.448, 12.724], [1.917, 6.042, 19.597], [2.98, 9.686, 17.902], [7.22, 9.415, 21.722], [3.382, 0.66, 22.219], [8.393, 2.418, 18.071], [0.716, 5.909, 23.314], [7.264, 0.662, 23.679], [9.748, 5.911, 21.92], [9.748, 2.411, 21.922], [6.975, 2.649, 19.621], [2.011, 4.16, 23.69], [0.717, 2.409, 23.314], [8.301, 8.981, 17.994], [8.253, 5.966, 18.069], [6.014, 0.941, 19.324], [7.264, 4.161, 23.677], [5.971, 2.408, 23.309], [3.077, 9.922, 14.792], [8.634, 4.16, 22.206], [9.77, 2.174, 19.495], [2.344, 2.401, 19.457], [7.118, 9.433, 19.516], [-0.43, 0.659, 23.735], [8.653, 3.869, 20.149], [5.636, 9.338, 18.093], [4.824, 0.658, 23.74], [8.453, 0.672, 20.114], [0.831, 0.167, 15.812], [0.717, 9.408, 23.315], [-0.43, 4.161, 23.736], [1.97, 5.913, 21.733], [2.857, 4.224, 20.111], [6.917, 6.018, 19.589], [5.956, 4.265, 19.52], [4.536, 0.611, 18.013], [9.747, 9.409, 21.923], [6.919, 8.541, 15.514], [0.763, 0.784, 19.654], [4.495, 9.409, 21.927], [5.971, 5.908, 23.308], [2.011, 0.663, 23.691], [4.824, 7.658, 23.74], [7.297, 6.79, 16.378], [8.634, 0.66, 22.207], [0.618, 7.774, 20.024], [1.969, 2.414, 21.731], [7.222, 5.913, 21.722], [4.416, 7.739, 18.396], [0.407, 5.823, 18.363], [2.012, 7.662, 23.688], [3.383, 7.659, 22.217], [3.14, 7.828, 20.034], [5.04, 9.298, 15.231], [4.824, 4.159, 23.74], [7.263, 7.661, 23.676], [5.185, 0.555, 16.107], [1.686, 9.493, 19.605], [9.769, 7.51, 18.517], [-0.43, 7.658, 23.736], [4.495, 2.409, 21.927], [3.504, 2.294, 17.882], [5.971, 9.408, 23.309], [8.635, 7.659, 22.206], [5.84, 6.427, 17.679], [3.298, 0.586, 20.027], [5.85, 7.679, 19.916], [4.495, 5.908, 21.925], [3.382, 4.159, 22.218], [1.969, 9.415, 21.732], [0.713, 3.102, 18.516], [1.939, 4.148, 14.781], [3.149, 6.177, 18.085], [7.804, 5.122, 15.086], [-0.066, 5.681, 14.363], [1.435, 7.503, 15.49], [0.636, 8.901, 17.78], [7.226, 7.11, 12.79], [3.377, 5.7, 15.828], [1.937, 9.263, 16.192], [6.654, 5.541, 13.684], [8.94, 9.922, 15.846], [9.876, 8.476, 14.132], [2.107, 1.664, 14.217], [3.979, 8.054, 16.307], [1.772, 2.5, 10.887], [3.569, 9.13, 11.285], [1.494, 0.353, 12.148], [8.396, 7.628, 20.107], [9.832, 4.372, 16.846]]}, "run_times": ["melt and quench of 2 cells with the learned potential PET-MAD, 64 runs (163 atoms): 3,030 to 8,620 s each on 4 vCPUs (AMD EPYC, Intel Xeon).", "r²SCAN relaxation, 128 runs (163 atoms): 146 to 1,236 s each on 16 vCPUs (AMD EPYC, Intel Xeon).", "HSE06 single point, 4 runs (163 atoms): 432 to 804 s each on 16 vCPUs (AMD EPYC)."]}